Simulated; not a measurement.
{"formula": "SrLa2Co3O9", "space_group": "P-1", "property": "band gap", "method": {"name": "HSE06, without phonons or spin–orbit coupling", "program": "dft", "known_error": "In our tests on 44 magnetic insulators of 3d metals, HSE06 missed the measured gap, mostly an edge of absorption, by 0.7 eV on average, and was usually too wide."}, "notes": ["The least direct gap is taken within one spin.", "HSE06 can hold up moments and open a false gap in a compound that is really a metal, as many with one d electron or a mixed valence are.", "Coordinates of k are in the reciprocal axes of the conventional cell.", "The remaining notes are on the crystal's structure and ground state.", "r²SCAN+U can choose the wrong magnetic order, or give one to a crystal that really has none.", "With a U, an order of the d orbitals can distort a crystal far more than it really does."], "values": {"band_gap_eV": 1.49, "gap_type": "indirect", "valence_top_at": "zone-boundary point k = (0.5, 0.5, 0.5)", "conduction_bottom_at": "zone-boundary point k = (0.5, 0.5, 0)", "least_direct_gap_eV": 1.52, "least_direct_gap_at": "zone-boundary point k = (0.5, 0.5, 0.5)", "sizes_of_the_largest_moments_within_atomic_spheres_μB": {"Co": 2.96, "O": 0.17}}, "structure": {"cell": {"a": 5.428, "b": 5.458, "c": 13.2, "alpha": 89.03, "beta": 88.75, "gamma": 60.77}, "sites": [["Sr", "2i", 0.0022, 0.0016, 0.2469], ["La", "2i", 0.3323, 0.3342, 0.5863], ["La", "2i", 0.3341, 0.3343, 0.0835], ["Co", "1a", 0, 0, 0], ["Co", "1b", 0, 0, 0.5], ["Co", "2i", 0.3341, 0.3334, 0.3337], ["Co", "2i", 0.3351, 0.3307, 0.8339], ["O", "2i", 0.0133, 0.4593, 0.2548], ["O", "2i", 0.1219, 0.2143, 0.9154], ["O", "2i", 0.1318, 0.6471, 0.4192], ["O", "2i", 0.2098, 0.1204, 0.4198], ["O", "2i", 0.219, 0.6624, 0.9229], ["O", "2i", 0.3298, 0.8921, 0.0806], ["O", "2i", 0.3494, 0.7791, 0.582], ["O", "2i", 0.4685, 0.5408, 0.2515], ["O", "2i", 0.4681, 0.9847, 0.7455]], "relaxed_in": "r²SCAN+U (U = 2.3 eV on Co)", "starting_structure": "a calculated one from the Materials Project"}, "ground_state": {"method": "r²SCAN+U", "program": "dft", "energy_above_hull_meV_per_atom": 10, "band_gap_eV": 0.55, "magnetic_order": "ferromagnetic", "kind_of_order_is_decided_in_this_method": false}, "notes_on_the_results": {"notes": ["At their nearest, the two edges' k-points lie 0.24 Å⁻¹ apart.", "Both edges belong to the majority spin.", "The remaining notes are on the crystal's structure and ground state.", "The crystal's relaxation began in space group C2/m with 30 atoms in the primitive cell, and didn't keep that symmetry."]}, "run_times": {"this_property": ["HSE06 single point with band energies (30 atoms, 24 k-points, bands at 6 k-points, spin-polarised): 3.9 min on 16 vCPUs (Intel Xeon)."]}}